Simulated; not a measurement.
{"formula": "AuGaGe", "space_group": "P6_3mc", "property": "orbital make-up of the electronic states", "method": {"name": "r²SCAN, with Löwdin's projections of the states", "program": "our DFT code", "known_error": "In our tests on 61 crystals, our DFT code and VASP agreed within 0.05 eV on a centre and 1 point on a share nine times in ten, but another choice of orbitals often changes a share by 10 to 60% of itself, and typically moves a centre by 0.1 eV, or by 0.3 for an early metal's d and 0.7 for a metal's p."}, "notes": ["Our DFT code projects the states on free atoms' orbitals, made orthogonal by Löwdin's method, and our own script averages over energy, so counts and shares are approximate.", "A shell's centre is the mean energy of the middle 80% of its filled states, over all its element's atoms, and its marks are the means around their 10% and 90% points. Its count includes its share of the bonds, so a formally empty shell has one too.", "Energies are from the Fermi level, and states are counted down to −12 eV, or −17 for Ga 4s, Ga 4p, Ge 4s and Ge 4p. A shell may have gaps between its marks, so its centre is a mean and needn't be a level. Weight in a distant band can pull a mark far out, and the centre too.", "Densities of states are of both spins, and are converged to about 5%, except beside narrow peaks and in dips. Those at the Fermi level are averaged over about 0.1 eV, so beside a steep edge they take in its tail.", "The rest of the states lies in shells that aren't named, such as most elements' outer s, or in no orbital, as between the atoms. Most metals' empty p shells aren't projected on, so their neighbours' counts and shares take in part of that weight.", "These states are calculated without spin–orbit coupling, which would split Au 5d."], "values": {"filled_shells": {"Au 5d": {"electrons_per_atom": 9.6, "centre_eV": -5.53, "lower_mark_eV": -7.1, "upper_mark_eV": -4.0}, "Ga 4s": {"electrons_per_atom": 1.2, "centre_eV": -7.19, "lower_mark_eV": -11.0, "upper_mark_eV": -2.5}, "Ga 4p": {"electrons_per_atom": 2.1, "centre_eV": -4.53, "lower_mark_eV": -10.3, "upper_mark_eV": -1.4}, "Ge 4s": {"electrons_per_atom": 1.4, "centre_eV": -9.17, "lower_mark_eV": -11.5, "upper_mark_eV": -3.2}, "Ge 4p": {"electrons_per_atom": 2.8, "centre_eV": -4.07, "lower_mark_eV": -8.0, "upper_mark_eV": -1.3}}, "states_at_the_fermi_level_per_eV_per_atom": 0.25, "mean_states_per_eV_per_atom_in_ranges_from_the_fermi_level": {"−1.5 to 0 eV": 0.17, "−0.3 to 0 eV": 0.19, "0 to 0.3 eV": 0.28, "0 to 1.5 eV": 0.37}, "shares_at_the_fermi_level_percent": {"Ge 4p": 28, "Ga 4p": 23, "Ga 4s": 15, "Ge 4s": 13, "Au 5d": 9, "the rest": 11}, "states_at_the_fermi_level_per_eV_per_atom_of_its_element": {"Au 5d": 0.065, "Ga 4s": 0.11, "Ga 4p": 0.17, "Ge 4s": 0.098, "Ge 4p": 0.21}}, "structure": {"cell": {"a": 4.406, "c": 7.471}, "sites": [["Au", "2a", 0, 0, 0], ["Ga", "2b", "1/3", "2/3", 0.0893], ["Ge", "2b", "1/3", "2/3", 0.4214]], "relaxed_in": "r²SCAN", "starting_structure": "a calculated one from the Alexandria database"}, "ground_state": {"method": "r²SCAN", "program": "our DFT code", "energy_above_hull_meV_per_atom": 93, "magnetic_order": "none"}, "notes_on_the_results": {"notes": ["Within 1.5 eV of the Fermi level the density of states, per eV and atom and averaged over about 0.1 eV, is highest (0.52) at +0.85 eV. Within 1.5 eV of the Fermi level it is lowest (0.13) at −0.35 eV."]}, "run_times": {"this_property": ["Our DFT code, r²SCAN single point with density of states (6 atoms, 405 k-points, 2,601-point k-mesh for the density of states): 30 s on 4 vCPUs (AMD EPYC)."]}}